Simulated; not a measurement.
{"formula": "Sr2CrSbO6", "space_group": "P2_1/c", "property": "Mössbauer parameters", "of": {"nucleus": "121Sb"}, "method": {"name": "r²SCAN", "program": "dft", "known_error": "In our tests its isomer shifts missed 16 measured ones by 0.5 mm/s on average, and its quadrupole couplings missed 83 measured ones of various elements, three of them Sb's, by 10% in the median."}, "notes": ["The parameters are for atoms at rest. Velocities are for the γ ray of 37.13 keV. They are calculated without the U, on the structure and in the magnetic order that r²SCAN+U gave. The coupling is eQVzz, for the ground level's tabulated quadrupole moment Q of −543 mb (Stone, IAEA, INDC(NDS)-0833, 2021).", "The hyperfine field rests on the calculated magnetic order, leaves out its orbital and dipolar parts, and isn't given as a value. At Sb in Pd₂MnSb it was 15% too large (Phys. Rev. C 13, OSTI 7362589).", "The isomer shift is against InSb, from the density at the nucleus by a straight line that is fitted to the measured shifts of 16 sites. In our tests that line put InSb itself at +0.47 mm/s, and not at zero. How well it ranks similar crystals hasn't been tested.", "Spin–orbit coupling is left out, which can move the gradients at and beside Sb. In our tests it moved some heavy elements' by next to nothing, and Bi's in Bi₂Se₃ by over half.", "The gradients are those of the magnetic state, whose order, uneven filling of the orbitals or slight distortion can give a site a gradient or an asymmetry that the structure's symmetry forbids.", "A range runs over a site's atoms, which the magnetic state makes differ.", "The remaining notes are on the crystal's structure and ground state.", "In our tests on oxides, the gap in r²SCAN with a U missed measured ones by 0.5 eV on average, and was about as often too wide as too narrow.", "r²SCAN+U can choose the wrong magnetic order, or give one to a crystal that really has none."], "caution": "The crystal's structure or ground state is in some doubt; see the notes after the results.", "structure": {"cell": {"a": 5.603, "b": 5.566, "c": 9.648, "beta": 125.49}, "sites": [["Sr", "4e", 0.2474, 0.0057, 0.7497], ["Cr", "2a", 0, 0, 0], ["Sb", "2d", 0.5, 0, 0.5], ["O", "4e", 0.2167, 0.2401, 0.4737], ["O", "4e", 0.2342, 0.7422, 0.4738], ["O", "4e", 0.3016, 0.0017, 0.2514]], "relaxed_in": "r²SCAN+U (U = 1 eV on Cr)", "starting_structure": "a calculated one from the Open Quantum Materials Database"}, "values": {"sites": {"Sb": {"isomer_shift_mm_per_s": 8.82, "quadrupole_coupling_mm_per_s": -0.3, "Vzz_1e21_V_per_m2": {"from": 0.67, "to": 0.7}, "asymmetry": {"from": 0.42, "to": 0.65}, "contact_hyperfine_field_T": null}}}, "ground_state": {"method": "r²SCAN+U", "program": "dft", "energy_above_hull_meV_per_atom": 0, "magnetic_order": "antiferromagnetic"}, "notes_on_the_results": {"notes": ["At Sb the calculation gives a contact hyperfine field of size 5.2 T.", "By Löwdin's projections, Sb's valence shell holds 0.89 s and 1.79 p electrons, of which the p orbital along the axis of Vzz holds 0.60 electrons, and the two across it 0.60 each on average. These counts move charge from anions to cations, so they compare only between sites with like neighbours, and to about 0.03 electron. In our tests an imbalance of under 0.2 electron followed the gradient poorly. In a few test crystals an s electron was worth about −19 mm/s of shift, and a p electron +1.", "The remaining notes are on the crystal's structure and ground state.", "In its magnetic order, a distortion strains the crystal by up to 0.2% and shifts atoms by up to 0.05 Å, which is averaged out in the structure that is given."]}, "run_times": {"this_property": ["r²SCAN single point, 2 runs (40 atoms, spin-polarised): 17 s (16 k-points) and 37 s (90 k-points) on 16 vCPUs (AMD EPYC).", "r²SCAN single point with electric field gradients (40 atoms, 90 k-points, spin-polarised): 46 s on 16 vCPUs (AMD EPYC).", "r²SCAN single point (40 atoms, 90 k-points, spin-polarised): 78 s on 16 vCPUs (AMD EPYC).", "Together these used 47 vCPU-minutes."]}}